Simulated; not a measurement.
{"formula": "Cr3O(PO4)3", "space_group": "P2_1/m", "property": "plasma frequency and Fermi velocity", "method": {"name": "r²SCAN+U (U = 1 eV on Cr)", "program": "The DFT code and BoltzTraP2 26.3.1", "known_error": "In our tests on 28 metals, its plasma frequencies missed the measured ones by 13% in the median and were mostly too high, most of all in the magnets Fe and FeSn, at 1.7 and 2.6 times the measured."}, "notes": ["BoltzTraP2 interpolated the bands from 949 irreducible k-points. The sums over the Fermi surface are at 300 K, without spin–orbit coupling. The plasma frequency is Drude's, unscreened. All electrons are taken to have one mean free path λ, which isn't calculated. Correlations that make electrons heavier are left out.", "These figures depend on the U, and this method can leave a real Mott insulator metallic.", "These are the figures of the magnetic order that is given, and can change much with that order.", "The remaining notes are on the crystal's structure and ground state.", "r²SCAN+U can choose the wrong magnetic order, or give one to a crystal that really has none."], "caution": "Some of these results are doubtful; see the notes after them.", "values": {"plasma_frequency_eV": 0.93, "rms_fermi_velocity_1e5_m_per_s": 1.32, "resistivity_times_mean_free_path_1e-16_ohm_m2": 78.4, "lowest_plasma_frequency_eV": 0.16, "highest_plasma_frequency_eV": 1.42, "resistivity_times_mean_free_path_along_best_axis_1e-16_ohm_m2": 34.6, "resistivity_times_mean_free_path_along_worst_axis_1e-16_ohm_m2": null, "spin_polarisation_of_current_percent": 100}, "structure": {"cell": {"a": 7.3, "b": 6.212, "c": 10.343, "beta": 99.59}, "sites": [["Cr", "2a", 0, 0, 0], ["Cr", "2e", 0.2304, 0.25, 0.5509], ["Cr", "2e", 0.6395, 0.25, 0.8093], ["P", "2e", 0.2621, 0.25, 0.2277], ["P", "2e", 0.2989, 0.25, 0.8738], ["P", "2e", 0.7859, 0.25, 0.5261], ["O", "2e", 0.0831, 0.25, 0.1182], ["O", "2e", 0.2012, 0.25, 0.3615], ["O", "2e", 0.347, 0.25, 0.7329], ["O", "2e", 0.5033, 0.25, 0.9472], ["O", "2e", 0.6654, 0.25, 0.6343], ["O", "2e", 0.8623, 0.25, 0.9065], ["O", "2e", 0.9915, 0.25, 0.5904], ["O", "4f", 0.1958, 0.0473, 0.9007], ["O", "4f", 0.2665, 0.5508, 0.5582], ["O", "4f", 0.3736, 0.0533, 0.2023]], "relaxed_in": "r²SCAN+U (U = 1 eV on Cr)", "starting_structure": "a calculated one from the Alexandria database"}, "ground_state": {"method": "r²SCAN+U", "program": "dft", "energy_above_hull_meV_per_atom": 72, "magnetic_order": "ferromagnetic"}, "notes_on_the_results": {"notes": ["The plasma frequency is 1.42 eV along b, 0.76 at 16° from [10−1] and 0.16 at 4° from [101], with a root mean square of 0.93.", "The resistivity times λ is 34.6 × 10⁻¹⁶ Ω m² along b, 112 at 16° from [10−1] and 2200 at 4° from [101], with a harmonic mean of 78.4. A product of over 999 isn't given as a value, since it is only rough, and the k-mesh's noise can make it far too low.", "The mean plasma frequency is 0.93 eV for the majority spin and 0.00 eV for the minority spin, which add in squares. In these sums the two spins have 0.23 and 0.00 states per eV and atom. With one relaxation time, the current's spin polarisation is 100%, in favour of the majority spin.", "A plasma frequency under 0.2 eV may be mostly the k-mesh's noise.", "The remaining notes are on the crystal's structure and ground state.", "The ground state's Fermi level lies about 0.9 eV below a gap of about 1.0 eV, with 4 holes between them for every 38 atoms.", "The crystal comes out as a metal with its U, which suits insulators: a U favours moments, and an order of charges or orbitals that would open a gap can be missed."]}, "run_times": {"this_property": ["r²SCAN+U single point with band energies, 10 runs (38 atoms, 240 k-points, spin-polarised): from 91 s (bands at 55 k-points) to 3.4 min (bands at 320 k-points) on 16 vCPUs (AMD EPYC), summing to 26 min.", "BoltzTraP2, band interpolation and Boltzmann transport, 4 runs (38 atoms, 8 bands): from 2 s (55 irreducible k-points) to 5 s (949 irreducible k-points) on 4 vCPUs (Intel Xeon), summing to 12 s.", "Together these used 6.9 vCPU-hours."]}}